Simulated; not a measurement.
{"formula": "NbMnGe", "space_group": "P-62m", "property": "surface energy and work function", "of": {"face": "(1 0 -1 0)", "terminations": ["NbMnGe, with Mn at 1.46 Å beneath it as cut", "Mn, with Ge at 0.47 Å beneath it as cut"]}, "method": {"name": "r²SCAN on a slab", "program": "dft", "known_error": "In our r²SCAN tests on four faces of Fe and Ni, work functions were 0.25 to 1.0 eV too low, and Fe's mean surface energy matched measurement; other magnets' are untested."}, "notes": ["The slab was started in the crystal's magnetic order, and no other was tried at the face.", "The surface stress is rough: in our test on one face of a metal, it went from 0.8 to 1.9 N/m with the mesh and the thickness.", "The moments are sizes, for each element's outermost atoms, however deep those lie. Each is within a sphere whose radius is about 0.4 of its atom's shortest bond, so a change in that bond at the face changes the value by that alone.", "The cut breaks 16.6 Nb–Mn (2.99 to 3.02 Å), 12.5 Mn–Ge (2.46 to 2.55 Å), 12.5 Nb–Ge (2.70 to 2.73 Å), 8.3 Mn–Mn (2.89 to 2.92 Å) and 8.3 Nb–Nb (3.45 to 3.50 Å) bonds per nm², for the two new faces together.", "The slab's two sides differ, so its energy and stress are their means, and any pair of numbers is in the order of the terminations.", "The slab is bare and stoichiometric. A learned potential (PET-OMat) chose its cut and starting positions, from which r²SCAN relaxed it, with its middle held. A reconstruction may have been missed, and no other thickness was tried.", "The remaining notes are on the crystal's structure and ground state.", "A non-collinear magnetic order, of which none was calculated, may be lower.", "r²SCAN can give a metal moments that are too large, or that the real one lacks, and can choose the wrong order.", "r²SCAN's large moments on Mn made several metals' volumes over 5% too large in our tests."], "caution": "The crystal's structure or ground state is in some doubt; see the notes after the results.", "values": {"mean_surface_energy_J_per_m2": 2.05, "work_function_eV": [4.27, 3.99], "mean_tensile_surface_stress_averaged_over_directions_N_per_m": 2.2, "outer_atoms_move_out_from_slab_middle_A": [{"Ge": 0.19, "Mn": 0.02, "Nb": -0.22}, {"Mn": 0.05}], "moment_within_spheres_of_topmost_atoms_μB": [{"Mn": 3.61}, {"Mn": 4.07}], "their_moment_within_spheres_in_the_crystal_μB": [{"Mn": 3.26}, {"Mn": 3.28}]}, "structure": {"cell": {"a": 6.649, "c": 3.618}, "sites": [["Nb", "3f", 0.4113, 0, 0], ["Mn", "3g", 0.7486, 0, 0.5], ["Ge", "1a", 0, 0, 0], ["Ge", "2d", "1/3", "2/3", 0.5]], "relaxed_in": "r²SCAN", "starting_structure": "a measured one from the Crystallography Open Database", "slab": {"atoms": 18, "thickness_A": 11.5, "surface_cell": {"a": 3.62, "b": 6.64, "gamma": 90.0}}}, "ground_state": {"method": "r²SCAN", "program": "dft", "energy_above_hull_meV_per_atom": 0, "magnetic_order": "antiferromagnetic"}, "notes_on_the_results": {"notes": ["Another cut of this face gives 2.04 J/m², as the mean of its two sides.", "The remaining notes are on the crystal's structure and ground state.", "In its magnetic order, a distortion shifts atoms by up to 0.02 Å, which is averaged out in the structure that is given."]}, "run_times": {"this_property": ["The learned potential PET-OMat, first guess at the structure, which DFT may not use (18 atoms): 11 s on 4 vCPUs (Intel Xeon).", "The learned potential PET-OMat, screening and relaxations of candidate slabs, 3 runs (at most 96 atoms): from 47 s (1 face) to 3.0 min (8 faces) on 16 vCPUs, summing to 4.7 min.", "r²SCAN relaxation in a fixed cell (90 atoms, 16 k-points, spin-polarised, cell with vacuum, 6 steps): 15 s on one H100 GPU.", "r²SCAN relaxation in a fixed cell, 3 runs (spin-polarised, cell with vacuum): from 2.5 min (18 atoms, 60 k-points, 5 steps) to 5.3 min (54 atoms, 24 k-points, 6 steps) on 16 vCPUs (AMD EPYC), summing to 11 min.", "r²SCAN single point (90 atoms, 30 k-points, spin-polarised, cell with vacuum): 11 s on one H100 GPU.", "r²SCAN single point (18 atoms, 810 k-points, spin-polarised): 5.4 min on 4 vCPUs (Intel Xeon 6975P-C).", "r²SCAN single point, 6 runs (spin-polarised): from 70 s (18 atoms, 810 k-points) to 5.8 min (54 atoms, 45 k-points, cell with vacuum) on 16 vCPUs (AMD EPYC), summing to 16 min.", "Together these used 8.8 vCPU-hours and 26 s of an H100.", "These runs were for 4 cuts of its faces together."]}}